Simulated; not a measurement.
{"pair": "W–Hg", "atomic_numbers": [74, 80], "series": ["Short-range repulsion between W and another atom", "Short-range repulsion between Hg and another atom"], "about": "The energy of two neutral atoms as they're pushed together, over that of the separate atoms in the same method. It sets how an ion scatters and slows in plasma etching, sputtering and implantation. Each value is that of the lowest electronic state found with the nuclei at rest. A real collision can be too fast to stay in that state, and can eject electrons, and in a solid the neighbours change the last few eV.", "method": "All-electron calculations in PySCF, spin-unrestricted, with scalar relativity (spin-free X2C), Gaussian nuclei, density fitting and no spin–orbit coupling. The basis is Dyall's uncontracted all-electron triple-zeta one, to which we added even-tempered diffuse functions, and d and f functions in its gaps. It has no counterpoise correction. Of the functionals, r²SCAN is the main one, and only ωB97M-V has a term for dispersion.", "search": "At each distance r²SCAN searched the spins and the numbers of filled σ, π, δ and φ orbitals, in the like double-zeta basis, with real orbitals and the symmetry C2v. It moved one electron at a time, tried the neighbouring distances' configurations and orbitals, and tried opposite spins on the two atoms. The other methods ranked up to twelve of its configurations within 2 eV of its lowest, in that basis. Its own lowest few and each of theirs were then run in the triple-zeta basis, where each method gives its lowest. They all start from r²SCAN's orbitals, so they can miss a state that it puts higher or lacks, as where Hartree–Fock would part the two spins further, or slide into another of the same symmetry. No solution's stability was tested, so one may be a saddle point, and too high. For each free atom, up to eight within 2 eV were run in every method. A d-block atom was also run from every high-spin filling of its s and d orbitals, and of their hybrids. Under about 100 eV, Hartree–Fock then made a like search of its own for the pair, and gives the lower of its two results. MP2 and CCSD(T) weren't run on that search's states.", "correlated_methods": "CCSD(T) is unrestricted MP2 in the triple-zeta basis, plus the difference between CCSD(T) and MP2 in the double-zeta one, without its highest empty orbitals. For the pair it's the lowest over the configurations that are lowest in r²SCAN, ωB97M-V or MP2. A run with an amplitude over 0.6 has broken down, and isn't counted, for the pair or for an atom. CCSD(T) also needs the same Hartree–Fock determinant in both bases. So under 100 eV it isn't given where a jump in the difference between their MP2 correlation energies suggests otherwise, as at about 0.2% of points. MP2 and CCSD(T) correlate the outer 38 of the 154 electrons, and are given only at distances where a gap still lies between those and the rest. In MP2 tests of four heavy pairs that freeze shallow shells, that raised the repulsion by up to 4% at 20 to 110 eV, and by up to 16% at a few eV.", "formulas": "ZBL, Kr–C and Molière aren't calculations of this pair. They're the general screened Coulomb formulas that simulators of sputtering and implantation use, with the last two on Firsov's screening length, as in SDTrimSP's manual (Mutzke et al., report IPP 2019-02).", "numerical_checks": "A sample of 89 pairs was searched again, about twice as widely. Atoms with open d shells are the hardest to search, and there is one such atom in 39 of those pairs, and two in 14. Of the sample's 1845 distances, the second search was over 0.05 eV lower at 5 (at worst by 0.08 eV, for Mg–La at 2.2 Å, or 4% of its energy of 2.11 eV), and the first at 4 (at worst by 0.12 eV, for Br–Zr at 2 Å, or 7.1% of its energy of -1.67 eV). At 24 test geometries of 12 pairs, a much finer grid, exact integrals on the same density, and dropping fewer nearly dependent functions each moved r²SCAN's repulsion by at most 0.004 eV, and at most 0.7%.", "lab_check": "This sort of pair hasn't been checked against measurements, which we have only for pairs of noble gases. Pairs of noble gases missed our check against 26 curves of 14 pairs, which were fitted to the scattering of fast beams between 1954 and 1974, and mostly come from one review (Leonas, Sov. Phys. Usp. 15, 266 (1973)). At the middles of those curves, from 0.4 to 78 eV, r²SCAN's closest approach is off by a mean 5.4% (the mark was 5%, the signed mean is +3.7% and the worst 13%), CCSD(T)'s by 5.4% and the ZBL formula's by 9.7%. In its changes between pairs, of a mean 0.61 Å, r²SCAN is off by 21% (the mark was a third), with the right sign in 219 of the 222 over 0.1 Å.", "doubts": ["All the methods lack spin–orbit coupling, which is strong in W. In rough tests of six pairs with W, Pt, Pb or Bi (smeared r²SCAN without spin, in the double-zeta basis), it raised the repulsion by 8 to 48% at 2 to 5 eV, and moved it by up to 5% near 35 eV, and by at most 0.6% over 200 eV. So the last few eV are probably too low, and the free atom's spin needn't be the real one's.", "Some of these results are doubtful; see the notes after them."], "free_atoms_in_r²SCAN": {"W": {"spin": 6, "highest_filled_level_eV": -4.3}, "Hg": {"spin": 0, "highest_filled_level_eV": -7.01}}, "energies_eV": [{"distance_Å": 0.45, "r²SCAN": 7790.0, "LDA": 7770.3, "PBE0": 7783.8, "ωB97M-V": 7787.6, "Hartree–Fock": 7794.3, "ZBL": 9062.2, "Kr–C": 7404.9, "Molière": 9516.8}, {"distance_Å": 0.5, "r²SCAN": 5446.3, "LDA": 5430.3, "PBE0": 5441.5, "ωB97M-V": 5444.4, "Hartree–Fock": 5448.5, "ZBL": 6486.3, "Kr–C": 5212.3, "Molière": 6884.9}, {"distance_Å": 0.6, "r²SCAN": 2785.0, "LDA": 2774.5, "PBE0": 2782.2, "ωB97M-V": 2784.0, "Hartree–Fock": 2785.4, "ZBL": 3503.6, "Kr–C": 2724.7, "Molière": 3716.9}, {"distance_Å": 0.7, "r²SCAN": 1541.4, "LDA": 1533.3, "PBE0": 1539.6, "ωB97M-V": 1540.8, "Hartree–Fock": 1542.9, "ZBL": 1995.7, "Kr–C": 1501.1, "Molière": 2066.5}, {"distance_Å": 0.8, "r²SCAN": 891.4, "LDA": 885.2, "PBE0": 890.5, "ωB97M-V": 891.3, "Hartree–Fock": 894.0, "ZBL": 1183.4, "Kr–C": 857.8, "Molière": 1173.3}, {"distance_Å": 0.9, "r²SCAN": 532.9, "LDA": 528.2, "PBE0": 532.5, "ωB97M-V": 533.1, "Hartree–Fock": 535.9, "MP2": 532.2, "CCSD(T)": 533.5, "ZBL": 724.9, "Kr–C": 502.9, "Molière": 676.8}, {"distance_Å": 1.0, "r²SCAN": 328.0, "LDA": 324.1, "PBE0": 327.8, "ωB97M-V": 328.2, "Hartree–Fock": 331.1, "MP2": 327.0, "CCSD(T)": 328.4, "ZBL": 456.6, "Kr–C": 300.4, "Molière": 395.3}, {"distance_Å": 1.1, "r²SCAN": 206.8, "LDA": 203.5, "PBE0": 206.7, "ωB97M-V": 206.9, "Hartree–Fock": 210.0, "MP2": 205.8, "CCSD(T)": 207.1, "ZBL": 294.7, "Kr–C": 181.9, "Molière": 233.2}, {"distance_Å": 1.2, "r²SCAN": 133.1, "LDA": 130.1, "PBE0": 133.1, "ωB97M-V": 133.2, "Hartree–Fock": 136.5, "MP2": 132.1, "CCSD(T)": 133.4, "ZBL": 194.5, "Kr–C": 111.3, "Molière": 138.7}, {"distance_Å": 1.3, "r²SCAN": 87.21, "LDA": 84.45, "PBE0": 87.27, "ωB97M-V": 87.33, "Hartree–Fock": 90.84, "MP2": 86.29, "CCSD(T)": 87.5, "ZBL": 130.9, "Kr–C": 68.69, "Molière": 83.1}, {"distance_Å": 1.4, "r²SCAN": 58.01, "LDA": 55.47, "PBE0": 58.14, "ωB97M-V": 58.18, "Hartree–Fock": 61.91, "MP2": 57.17, "CCSD(T)": 58.35, "ZBL": 89.75, "Kr–C": 42.68, "Molière": 50.08}, {"distance_Å": 1.5, "r²SCAN": 39.0, "LDA": 36.5, "PBE0": 39.19, "ωB97M-V": 39.03, "Hartree–Fock": 42.54, "MP2": 38.28, "CCSD(T)": 39.14, "ZBL": 62.51, "Kr–C": 26.66, "Molière": 30.33}, {"distance_Å": 1.6, "r²SCAN": 26.11, "LDA": 23.87, "PBE0": 26.35, "ωB97M-V": 26.2, "Hartree–Fock": 29.54, "MP2": 25.56, "CCSD(T)": 26.25, "ZBL": 44.16, "Kr–C": 16.74, "Molière": 18.45}, {"distance_Å": 1.8, "r²SCAN": 11.7, "LDA": 9.92, "PBE0": 11.95, "ωB97M-V": 11.75, "Hartree–Fock": 14.46, "MP2": 11.36, "CCSD(T)": 11.74, "ZBL": 22.83, "Kr–C": 6.673, "Molière": 6.908}, {"distance_Å": 2.0, "r²SCAN": 4.764, "LDA": 3.745, "PBE0": 5.03, "ωB97M-V": 5.066, "Hartree–Fock": 6.881, "MP2": 4.58, "CCSD(T)": 5.057, "ZBL": 12.25, "Kr–C": 2.694, "Molière": 2.619}, {"distance_Å": 2.2, "r²SCAN": 1.565, "LDA": 0.832, "PBE0": 1.779, "ωB97M-V": 1.93, "Hartree–Fock": 3.195, "MP2": 1.459, "CCSD(T)": 1.805, "ZBL": 6.757, "Kr–C": 1.099, "Molière": 1.003}, {"distance_Å": 2.4, "r²SCAN": 0.181, "LDA": -0.382, "PBE0": 0.347, "ωB97M-V": 0.464, "Hartree–Fock": 1.429, "MP2": 0.14, "CCSD(T)": 0.372, "ZBL": 3.801, "Kr–C": 0.452, "Molière": 0.387}, {"distance_Å": 2.6, "r²SCAN": -0.344, "LDA": -0.782, "PBE0": -0.216, "ωB97M-V": -0.124, "Hartree–Fock": 0.612, "MP2": -0.339, "CCSD(T)": -0.186, "ZBL": 2.17, "Kr–C": 0.187, "Molière": 0.15}, {"distance_Å": 2.8, "r²SCAN": -0.479, "LDA": -0.822, "PBE0": -0.379, "ωB97M-V": -0.305, "Hartree–Fock": 0.252, "MP2": -0.453, "CCSD(T)": -0.348, "ZBL": 1.252, "Kr–C": 0.078, "Molière": 0.059}], "closest_approach": {"about": "The turning point of a head-on collision with that energy in the centre-of-mass frame, by interpolating each method's energies.", "values": [{"energy_eV": 1, "distance_Å": {"r²SCAN": 2.262, "LDA": 2.182, "PBE0": 2.287, "ωB97M-V": 2.306, "Hartree–Fock": 2.485, "MP2": 2.251, "CCSD(T)": 2.29, "ZBL": 2.883, "Kr–C": 2.221, "Molière": 2.201}, "formulas'_errors_in_%_of_r²SCAN's_distance": {"ZBL": 27.5, "Kr–C": -1.8, "Molière": -2.7}, "of_the_methods_but_Hartree–Fock": {"spread_in_%_of_r²SCAN's_distance": 5.5, "against_ZBL": "all stop the atoms closer together"}}, {"energy_eV": 3, "distance_Å": {"r²SCAN": 2.09, "LDA": 2.038, "PBE0": 2.105, "ωB97M-V": 2.114, "Hartree–Fock": 2.216, "MP2": 2.081, "CCSD(T)": 2.107, "ZBL": 2.484, "Kr–C": 1.976, "Molière": 1.972}, "formulas'_errors_in_%_of_r²SCAN's_distance": {"ZBL": 18.8, "Kr–C": -5.4, "Molière": -5.7}, "of_the_methods_but_Hartree–Fock": {"spread_in_%_of_r²SCAN's_distance": 3.6, "against_ZBL": "all stop the atoms closer together"}}, {"energy_eV": 10, "distance_Å": {"r²SCAN": 1.837, "LDA": 1.798, "PBE0": 1.843, "ωB97M-V": 1.839, "Hartree–Fock": 1.9, "MP2": 1.83, "CCSD(T)": 1.839, "ZBL": 2.067, "Kr–C": 1.712, "Molière": 1.724}, "formulas'_errors_in_%_of_r²SCAN's_distance": {"ZBL": 12.5, "Kr–C": -6.8, "Molière": -6.1}, "of_the_methods_but_Hartree–Fock": {"spread_in_%_of_r²SCAN's_distance": 2.4, "against_ZBL": "all stop the atoms closer together"}}, {"energy_eV": 30, "distance_Å": {"r²SCAN": 1.565, "LDA": 1.546, "PBE0": 1.567, "ωB97M-V": 1.566, "Hartree–Fock": 1.596, "MP2": 1.56, "CCSD(T)": 1.567, "ZBL": 1.716, "Kr–C": 1.475, "Molière": 1.502}, "formulas'_errors_in_%_of_r²SCAN's_distance": {"ZBL": 9.6, "Kr–C": -5.8, "Molière": -4.0}, "of_the_methods_but_Hartree–Fock": {"spread_in_%_of_r²SCAN's_distance": 1.3, "against_ZBL": "all stop the atoms closer together"}}, {"energy_eV": 100, "distance_Å": {"r²SCAN": 1.267, "LDA": 1.261, "PBE0": 1.267, "ωB97M-V": 1.267, "Hartree–Fock": 1.276, "MP2": 1.265, "CCSD(T)": 1.268, "ZBL": 1.371, "Kr–C": 1.222, "Molière": 1.264}, "formulas'_errors_in_%_of_r²SCAN's_distance": {"ZBL": 8.2, "Kr–C": -3.6, "Molière": -0.3}, "of_the_methods_but_Hartree–Fock": {"spread_in_%_of_r²SCAN's_distance": 0.6, "against_ZBL": "all stop the atoms closer together"}}, {"energy_eV": 300, "distance_Å": {"r²SCAN": 1.019, "LDA": 1.016, "PBE0": 1.019, "ωB97M-V": 1.019, "Hartree–Fock": 1.021, "MP2": 1.018, "CCSD(T)": 1.019, "ZBL": 1.096, "Kr–C": 1.0, "Molière": 1.052}, "formulas'_errors_in_%_of_r²SCAN's_distance": {"ZBL": 7.5, "Kr–C": -1.8, "Molière": 3.2}, "of_the_methods_but_Hartree–Fock": {"spread_in_%_of_r²SCAN's_distance": 0.3, "against_ZBL": "all stop the atoms closer together"}}, {"energy_eV": 1000, "distance_Å": {"r²SCAN": 0.778, "LDA": 0.777, "PBE0": 0.778, "ωB97M-V": 0.778, "Hartree–Fock": 0.779, "ZBL": 0.834, "Kr–C": 0.772, "Molière": 0.829}, "formulas'_errors_in_%_of_r²SCAN's_distance": {"ZBL": 7.1, "Kr–C": -0.8, "Molière": 6.5}, "of_the_methods_but_Hartree–Fock": {"spread_in_%_of_r²SCAN's_distance": 0.2, "against_ZBL": "all stop the atoms closer together"}}, {"energy_eV": 3000, "distance_Å": {"r²SCAN": 0.588, "LDA": 0.588, "PBE0": 0.588, "ωB97M-V": 0.588, "Hartree–Fock": 0.588, "ZBL": 0.627, "Kr–C": 0.585, "Molière": 0.636}, "formulas'_errors_in_%_of_r²SCAN's_distance": {"ZBL": 6.5, "Kr–C": -0.6, "Molière": 8.1}, "of_the_methods_but_Hartree–Fock": {"spread_in_%_of_r²SCAN's_distance": 0.1, "against_ZBL": "all stop the atoms closer together"}}]}, "momentum_transfer_cross_section": {"about": "The classical scattering integral of 1 − cos θ over the impact area, at that energy in the centre-of-mass frame, by our own quadrature. A calculated curve counts only where it's positive, so the pair's attraction is left out. The nuclear stopping is the energy that the moving atom loses to one at rest, integrated over the impact area, and so is that area times half its loss in a head-on collision. It's for the elements' mean masses, and leaves out electronic stopping.", "values": [{"energy_eV": 100, "area_Å²": {"r²SCAN": 5.76, "LDA": 5.68, "PBE0": 5.76, "ωB97M-V": 5.75, "Hartree–Fock": 5.86, "MP2": 5.73, "CCSD(T)": 5.76, "ZBL": 6.73, "Kr–C": 5.24, "Molière": 5.54}, "formulas'_errors_in_%_of_r²SCAN's_area": {"ZBL": 16.9, "Kr–C": -9.0, "Molière": -3.7}, "nuclear_stopping": {"W on Hg": {"energy_in_the_laboratory_eV": 192, "eV_Å²": {"r²SCAN": 551.0, "ZBL": 644.0}}, "Hg on W": {"energy_in_the_laboratory_eV": 209, "eV_Å²": {"r²SCAN": 601.0, "ZBL": 702.0}}}}, {"energy_eV": 300, "area_Å²": {"r²SCAN": 3.77, "LDA": 3.75, "PBE0": 3.77, "ωB97M-V": 3.77, "Hartree–Fock": 3.79, "MP2": 3.76, "CCSD(T)": 3.77, "ZBL": 4.36, "Kr–C": 3.59, "Molière": 3.92}, "formulas'_errors_in_%_of_r²SCAN's_area": {"ZBL": 15.7, "Kr–C": -4.9, "Molière": 3.8}, "nuclear_stopping": {"W on Hg": {"energy_in_the_laboratory_eV": 575, "eV_Å²": {"r²SCAN": 1080.0, "ZBL": 1250.0}}, "Hg on W": {"energy_in_the_laboratory_eV": 627, "eV_Å²": {"r²SCAN": 1180.0, "ZBL": 1370.0}}}}, {"energy_eV": 1000, "area_Å²": {"r²SCAN": 2.25, "LDA": 2.24, "PBE0": 2.25, "ωB97M-V": 2.25, "Hartree–Fock": 2.25, "ZBL": 2.58, "Kr–C": 2.2, "Molière": 2.5}, "formulas'_errors_in_%_of_r²SCAN's_area": {"ZBL": 14.8, "Kr–C": -2.0, "Molière": 11.3}, "nuclear_stopping": {"W on Hg": {"energy_in_the_laboratory_eV": 1916, "eV_Å²": {"r²SCAN": 2150.0, "ZBL": 2470.0}}, "Hg on W": {"energy_in_the_laboratory_eV": 2091, "eV_Å²": {"r²SCAN": 2350.0, "ZBL": 2700.0}}}}, {"energy_eV": 3000, "area_Å²": {"r²SCAN": 1.32, "LDA": 1.32, "PBE0": 1.32, "ωB97M-V": 1.32, "Hartree–Fock": 1.32, "ZBL": 1.51, "Kr–C": 1.31, "Molière": 1.53}, "formulas'_errors_in_%_of_r²SCAN's_area": {"ZBL": 14.1, "Kr–C": -1.1, "Molière": 16.2}, "nuclear_stopping": {"W on Hg": {"energy_in_the_laboratory_eV": 5749, "eV_Å²": {"r²SCAN": 3790.0, "ZBL": 4320.0}}, "Hg on W": {"energy_in_the_laboratory_eV": 6273, "eV_Å²": {"r²SCAN": 4130.0, "ZBL": 4710.0}}}}]}, "electronic_states": {"about": "In r²SCAN. The screening is the energy as a share of the bare nuclei's repulsion. The spin is the excess of electrons with one spin over those with the other, or 2S. Where S² is well over S(S + 1), the determinant mixes several spin states, and its spin needn't be the true ground state's. Other methods' spins are given where their lowest configuration's differs. A dipole is positive if the second atom's end is. The next configuration's energy is over the lowest's, and is given only where one that was run lies within 1 eV. It has to differ in its numbers of σ, π, δ or φ electrons, or of doubly filled orbitals.", "values": [{"distance_Å": 0.45, "screening": 0.0411, "electrons": "50 σ, 64 π, 32 δ, 8 φ", "spin": 0, "S²": 0.0, "highest_filled_level_eV": -4.46, "dipole_D": -1.94, "starts_tried": 12}, {"distance_Å": 0.5, "screening": 0.0319, "electrons": "51 σ, 64 π, 31 δ, 8 φ", "spin": 2, "S²": 2.01, "highest_filled_level_eV": -3.27, "dipole_D": -2.15, "next_configuration_eV": 0.27, "starts_tried": 19}, {"distance_Å": 0.6, "screening": 0.0196, "electrons": "51 σ, 64 π, 31 δ, 8 φ", "spin": 2, "S²": 2.01, "highest_filled_level_eV": -3.71, "dipole_D": -3.74, "spin_in_other_methods": {"Hartree–Fock": 4}, "next_configuration_eV": 0.33, "starts_tried": 22}, {"distance_Å": 0.7, "screening": 0.0127, "electrons": "52 σ, 63 π, 31 δ, 8 φ", "spin": 2, "S²": 2.3, "highest_filled_level_eV": -4.89, "dipole_D": -4.93, "spin_in_other_methods": {"Hartree–Fock": 4}, "next_configuration_eV": 0.0, "starts_tried": 28}, {"distance_Å": 0.8, "screening": 0.00837, "electrons": "53 σ, 62 π, 31 δ, 8 φ", "spin": 4, "S²": 6.01, "highest_filled_level_eV": -4.62, "dipole_D": -0.57, "spin_in_other_methods": {"LDA": 2, "ωB97M-V": 2}, "next_configuration_eV": 0.13, "starts_tried": 28}, {"distance_Å": 0.9, "screening": 0.00563, "electrons": "53 σ, 62 π, 31 δ, 8 φ", "spin": 4, "S²": 6.01, "highest_filled_level_eV": -4.62, "dipole_D": -0.34, "next_configuration_eV": 0.35, "starts_tried": 27}, {"distance_Å": 1.0, "screening": 0.00385, "electrons": "53 σ, 62 π, 31 δ, 8 φ", "spin": 4, "S²": 6.01, "highest_filled_level_eV": -4.75, "dipole_D": -0.48, "next_configuration_eV": 0.53, "starts_tried": 19}, {"distance_Å": 1.1, "screening": 0.00267, "electrons": "53 σ, 62 π, 31 δ, 8 φ", "spin": 4, "S²": 6.01, "highest_filled_level_eV": -4.96, "dipole_D": -0.89, "next_configuration_eV": 0.71, "starts_tried": 19}, {"distance_Å": 1.2, "screening": 0.00187, "electrons": "53 σ, 62 π, 31 δ, 8 φ", "spin": 4, "S²": 6.01, "highest_filled_level_eV": -4.95, "dipole_D": -1.46, "next_configuration_eV": 0.96, "starts_tried": 19}, {"distance_Å": 1.3, "screening": 0.00133, "electrons": "53 σ, 62 π, 31 δ, 8 φ", "spin": 4, "S²": 6.01, "highest_filled_level_eV": -4.71, "dipole_D": -2.01, "next_configuration_eV": 0.92, "starts_tried": 17}, {"distance_Å": 1.4, "screening": 0.000953, "electrons": "53 σ, 62 π, 31 δ, 8 φ", "spin": 4, "S²": 6.01, "highest_filled_level_eV": -4.24, "dipole_D": -2.23, "next_configuration_eV": 0.43, "starts_tried": 23}, {"distance_Å": 1.5, "screening": 0.000686, "electrons": "54 σ, 62 π, 30 δ, 8 φ", "spin": 4, "S²": 6.13, "highest_filled_level_eV": -4.28, "dipole_D": -0.4, "spin_in_other_methods": {"Hartree–Fock": 6}, "next_configuration_eV": 0.05, "starts_tried": 24}, {"distance_Å": 1.6, "screening": 0.00049, "electrons": "54 σ, 62 π, 30 δ, 8 φ", "spin": 4, "S²": 6.16, "highest_filled_level_eV": -4.12, "dipole_D": 0.09, "spin_in_other_methods": {"Hartree–Fock": 6}, "next_configuration_eV": 0.17, "starts_tried": 20}, {"distance_Å": 1.8, "screening": 0.000247, "electrons": "54 σ, 62 π, 30 δ, 8 φ", "spin": 4, "S²": 6.3, "highest_filled_level_eV": -3.97, "dipole_D": 0.95, "spin_in_other_methods": {"Hartree–Fock": 6}, "next_configuration_eV": 0.07, "starts_tried": 20}, {"distance_Å": 2.0, "screening": 0.000112, "electrons": "54 σ, 62 π, 30 δ, 8 φ", "spin": 6, "S²": 12.02, "highest_filled_level_eV": -3.76, "dipole_D": -0.37, "spin_in_other_methods": {"LDA": 4, "ωB97M-V": 4, "CCSD(T)": 4}, "next_configuration_eV": 0.37, "starts_tried": 22}, {"distance_Å": 2.2, "screening": 4.04e-05, "electrons": "54 σ, 62 π, 30 δ, 8 φ", "spin": 6, "S²": 12.02, "highest_filled_level_eV": -4.02, "dipole_D": -0.4, "next_configuration_eV": 0.56, "starts_tried": 17}, {"distance_Å": 2.4, "screening": 5.1e-06, "electrons": "54 σ, 62 π, 30 δ, 8 φ", "spin": 6, "S²": 12.02, "highest_filled_level_eV": -4.18, "dipole_D": -0.37, "starts_tried": 17}, {"distance_Å": 2.6, "screening": -1.05e-05, "electrons": "54 σ, 62 π, 30 δ, 8 φ", "spin": 6, "S²": 12.02, "highest_filled_level_eV": -4.27, "dipole_D": -0.3, "starts_tried": 17}, {"distance_Å": 2.8, "screening": -1.57e-05, "electrons": "54 σ, 62 π, 30 δ, 8 φ", "spin": 6, "S²": 12.02, "highest_filled_level_eV": -4.32, "dipole_D": -0.23, "next_configuration_eV": 0.68, "starts_tried": 17}]}, "convergence_with_the_basis": [{"distance_Å": 0.6, "r²SCAN_eV": {"double_zeta": 2818.6, "triple_zeta": 2785.0, "quadruple_zeta": 2777.7}, "triple_over_quadruple_in_%": 0.3}, {"distance_Å": 1.0, "r²SCAN_eV": {"double_zeta": 335.5, "triple_zeta": 328.0, "quadruple_zeta": 324.7}, "triple_over_quadruple_in_%": 1.0}, {"distance_Å": 1.6, "r²SCAN_eV": {"double_zeta": 26.74, "triple_zeta": 26.11, "quadruple_zeta": 25.86}, "triple_over_quadruple_in_%": 1.0}, {"distance_Å": 2.0, "r²SCAN_eV": {"double_zeta": 4.888, "triple_zeta": 4.764, "quadruple_zeta": 4.736}, "triple_over_quadruple_in_%": 0.6}], "against_VASP": {"about": "How close VASP's PAW files can come. These are other runs than those above: r²SCAN without spin and with Fermi smearing of 0.3 eV, for the pair and its atoms, so that both codes treat spin and occupations alike. The values are free energies. VASP had its PBE-made files, a cubic box of 11 Å and the stated cutoff. Its error is against PySCF with all electrons, and includes those of its frozen cores, its overlapping spheres, its cutoff and its box, and that of PySCF's basis. The box's reached 3.5% in tests with Cs, at 3 eV. VASP's error is given as a percentage only where the all-electron repulsion is over 3 eV. A null is a run that didn't converge or finish, as VASP's may not where its spheres overlap far.", "values": [{"distance_Å": 1.2, "all_electrons_eV": 130.9, "VASP_eV": {"W and Hg at 400 eV": 74.42, "W_sv and Hg at 400 eV": 134.2, "W_sv_GW and Hg_sv_GW at 900 eV": 140.1}, "error_in_%": {"W and Hg at 400 eV": -43.2, "W_sv and Hg at 400 eV": 2.5, "W_sv_GW and Hg_sv_GW at 900 eV": 7.0}}, {"distance_Å": 1.3, "all_electrons_eV": 85.0, "VASP_eV": {"W and Hg at 400 eV": 53.17, "W_sv and Hg at 400 eV": 89.23, "W_sv_GW and Hg_sv_GW at 900 eV": 90.23}, "error_in_%": {"W and Hg at 400 eV": -37.4, "W_sv and Hg at 400 eV": 5.0, "W_sv_GW and Hg_sv_GW at 900 eV": 6.1}}, {"distance_Å": 1.4, "all_electrons_eV": 55.73, "VASP_eV": {"W and Hg at 400 eV": 38.66, "W_sv and Hg at 400 eV": 59.25, "W_sv_GW and Hg_sv_GW at 900 eV": 58.28}, "error_in_%": {"W and Hg at 400 eV": -30.6, "W_sv and Hg at 400 eV": 6.3, "W_sv_GW and Hg_sv_GW at 900 eV": 4.6}}, {"distance_Å": 1.5, "all_electrons_eV": 36.71, "VASP_eV": {"W and Hg at 400 eV": 28.07, "W_sv and Hg at 400 eV": 39.29, "W_sv_GW and Hg_sv_GW at 900 eV": 37.88}, "error_in_%": {"W and Hg at 400 eV": -23.5, "W_sv and Hg at 400 eV": 7.0, "W_sv_GW and Hg_sv_GW at 900 eV": 3.2}}, {"distance_Å": 1.6, "all_electrons_eV": 24.12, "VASP_eV": {"W and Hg at 400 eV": 19.97, "W_sv and Hg at 400 eV": 25.95, "W_sv_GW and Hg_sv_GW at 900 eV": 24.69}, "error_in_%": {"W and Hg at 400 eV": -17.2, "W_sv and Hg at 400 eV": 7.6, "W_sv_GW and Hg_sv_GW at 900 eV": 2.4}}, {"distance_Å": 1.8, "all_electrons_eV": 9.984, "VASP_eV": {"W and Hg at 400 eV": 9.168, "W_sv and Hg at 400 eV": 10.9, "W_sv_GW and Hg_sv_GW at 900 eV": 10.16}, "error_in_%": {"W and Hg at 400 eV": -8.2, "W_sv and Hg at 400 eV": 9.2, "W_sv_GW and Hg_sv_GW at 900 eV": 1.8}}, {"distance_Å": 2.0, "all_electrons_eV": 3.599, "VASP_eV": {"W and Hg at 400 eV": 3.517, "W_sv and Hg at 400 eV": 4.029, "W_sv_GW and Hg_sv_GW at 900 eV": 3.66}, "error_in_%": {"W and Hg at 400 eV": -2.3, "W_sv and Hg at 400 eV": 12.0, "W_sv_GW and Hg_sv_GW at 900 eV": 1.7}}, {"distance_Å": 2.2, "all_electrons_eV": 0.835, "VASP_eV": {"W and Hg at 400 eV": 0.887, "W_sv and Hg at 400 eV": 1.027, "W_sv_GW and Hg_sv_GW at 900 eV": 0.866}}, {"distance_Å": 2.4, "all_electrons_eV": -0.25, "VASP_eV": {"W and Hg at 400 eV": -0.2, "W_sv and Hg at 400 eV": -0.152, "W_sv_GW and Hg_sv_GW at 900 eV": -0.223}}]}, "notes_on_the_results": {"doubts": ["At 1.8 Å a coupled-cluster amplitude is over 0.25, so one determinant describes the pair poorly, and MP2 and CCSD(T) are less sure there."]}, "run_times": ["a free atom's levels in PySCF, in r²SCAN and then Hartree–Fock, to choose its frozen core, 2 runs (1 atoms): 8 to 18 s each on 16 vCPUs (AMD EPYC).", "all-electron runs of a free atom in PySCF: a search of its configurations in r²SCAN, and then LDA, PBE0, ωB97M-V, Hartree–Fock, MP2 and CCSD(T), 2 runs (1 atoms): 48 to 366 s each on 16 vCPUs (Intel Xeon).", "all-electron runs of the pair at each distance in PySCF: a search of its configurations in r²SCAN, and then LDA, PBE0, ωB97M-V, Hartree–Fock, MP2 and CCSD(T) (2 atoms): 23,648 s on 32 vCPUs (AMD EPYC).", "a search of the pair's configurations, in all-electron Hartree–Fock in PySCF (2 atoms): 9,228 s on 32 vCPUs (AMD EPYC).", "all-electron runs of a free atom in PySCF, from each high-spin filling of its s and d orbitals: r²SCAN, LDA, PBE0, ωB97M-V, Hartree–Fock, MP2 and CCSD(T) (1 atoms): 236 s on 16 vCPUs (Intel Xeon).", "all-electron r²SCAN single points without spin in PySCF, of the pair and its atoms (2 atoms): 687 s on 16 vCPUs (AMD EPYC)."]}